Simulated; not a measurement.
{"formula": "Rb3NpF7", "space_group": "Cm", "property": "Mössbauer parameters", "of": {"nucleus": "237Np"}, "method": {"name": "r²SCAN", "program": "dft", "known_error": "In our tests its isomer shifts missed 6 measured ones by 6 mm/s on average, of a range of 92."}, "notes": ["The parameters are for atoms at rest. They are calculated with harder PAW data than usual. Velocities are for the γ ray of 59.54 keV. They are calculated without the U, on the structure and in the magnetic order that r²SCAN+U gave. The coupling is eQVzz, for the ground level's tabulated quadrupole moment Q of +3886 mb (Stone, IAEA, INDC(NDS)-0833, 2021).", "The isomer shift is against NpAl₂, from the density at the nucleus by a straight line that is fitted to the measured shifts of 6 sites. So few sites, of which only one is in a metal, make the known error itself unsure. The one of Np(VI) was missed by 16 mm/s when it was left out of the fit. We haven't compared this nucleus's calculated couplings with measured ones.", "Spin–orbit coupling is left out, which can move the gradients at and beside Np. In our tests it moved some heavy elements' by next to nothing, and Bi's in Bi₂Se₃ by over half.", "The gradients are those of the magnetic state, whose order, uneven filling of the orbitals or slight distortion can give a site a gradient or an asymmetry that the structure's symmetry forbids.", "The remaining notes are on the crystal's structure and ground state.", "The ground state's moments on neptunium are the spins alone, without the orbital moments that spin–orbit coupling brings. The real moments on neptunium, and their order, may be quite different, or they may vanish.", "With spin–orbit coupling a gap in r²SCAN+U is usually too narrow, so it needn't be nearer the real one than the gap without.", "r²SCAN+U can choose the wrong magnetic order, or give one to a crystal that really has none."], "caution": "The crystal's structure or ground state is in some doubt; see the notes after the results.", "structure": {"cell": {"a": 9.065, "b": 8.587, "c": 7.352, "beta": 124.57}, "sites": [["Rb", "2a", 0, 0, 0], ["Rb", "4b", 0.0027, 0.2639, 0.5181], ["Np", "2a", 0.4589, 0, 0.9856], ["F", "2a", 0.1507, 0, 0.7645], ["F", "2a", 0.3639, 0, 0.2081], ["F", "2a", 0.6379, 0, 0.8695], ["F", "4b", 0.1319, 0.3194, 0.23], ["F", "4b", 0.3689, 0.214, 0.7758]], "relaxed_in": "r²SCAN+U (U = 1 eV on Np)", "starting_structure": "a calculated one from the Alexandria database"}, "values": {"sites": {"Np": {"isomer_shift_mm_per_s": -6, "quadrupole_coupling_mm_per_s": null}}}, "ground_state": {"method": "r²SCAN+U", "program": "dft", "energy_above_hull_meV_per_atom": 3, "magnetic_order": "ferromagnetic", "kind_of_order_is_decided_in_this_method": false}, "notes_on_the_results": {"notes": ["At Np the calculation gives a quadrupole coupling eQVzz of +6.15 mm/s, from Vzz = +3.14 at 62° to its shortest bond (to F) and η = 0.51, with Vzz in 10²¹ V/m².", "No quadrupole coupling is given as a value, since the f shell may be partly filled, and this calculation can't be relied on for which of its orbitals are filled.", "No hyperfine field is given, since at Np it usually comes mostly from the 5f electrons' orbital moment, which needs spin–orbit coupling.", "The remaining notes are on the crystal's structure and ground state.", "The magnetic order is undecided, since the lowest states are too close to rank with confidence.", "The electrons with a U may settle in several states, and this is the lowest that a search found in this cell."]}, "run_times": {"this_property": ["r²SCAN single point (11 atoms, 36 k-points, spin-polarised): 33 s on 4 vCPUs (Intel Xeon).", "r²SCAN single point (11 atoms, 180 k-points, spin-polarised): 23 s on 16 vCPUs (AMD EPYC).", "r²SCAN single point with electric field gradients (11 atoms, 180 k-points, spin-polarised, 800 eV cutoff): 65 s on 16 vCPUs (AMD EPYC).", "Together these used 26 vCPU-minutes."]}}